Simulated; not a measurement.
{"material": "amorphous Si₃₉Ti₃₁Nb₃₀ oxide", "nominal_atomic_percent": {"Nb": 9.52, "O": 68.25, "Si": 12.38, "Ti": 9.84}, "how_its_cells_were_made": "The learned potential PET-MAD-S 1.6 cooled 6 melts of about 103 atoms (starting temperature 3700 to 4300 K) at 81 to 95 K/ps, with its pressure corrected to DFT's, to 45% of their starting temperature, and then to 300 K in a few ps. VASP, in r²SCAN+rVV10 without spin, then relaxed each glass's atoms and volume at 0 K. Springs kept the hot anions from pairing. So fast a quench leaves more disorder than a real glass has, and the composition may really crystallise or unmix.", "cell": "Number 1 of 6. One cell's values scatter about the glass's.", "atoms_in_the_cell": {"Nb": 10, "O": 69, "Si": 12, "Ti": 10}, "structure": {"method": "A learned potential's quench, last relaxed in r²SCAN+rVV10 by our DFT code.", "cubic_cell_side_angstrom": 11.162, "positions_angstrom": {"Nb": [[8.6, 2.92, 0.38], [0.8, 8.02, 7.24], [1.66, 9.02, 3.84], [1.06, 2.57, 10.59], [3.14, 5.32, 6.36], [6.33, 6.11, 7.7], [6.48, 0.6, 0.93], [0.01, 4.07, 4.48], [8.7, 9.96, 10.85], [2.97, 2.57, 7.86]], "O": [[9.46, 4.82, 4.76], [2.12, 2.6, 1.07], [2.34, 0.96, 7.07], [8.57, 8.21, 10.36], [5.02, 6.15, 2.0], [2.71, 4.56, 8.04], [10.18, 6.09, 10.02], [1.46, 5.18, 5.45], [0.16, 9.01, 2.7], [10.63, 9.96, 10.98], [1.67, 10.51, 5.07], [8.92, 4.64, 0.74], [6.63, 10.15, 0.11], [0.31, 6.22, 7.63], [8.88, 9.69, 1.68], [2.32, 9.18, 0.17], [5.8, 1.99, 10.98], [0.67, 8.18, 5.45], [5.36, 2.03, 5.27], [8.82, 10.67, 9.04], [6.64, 7.89, 2.99], [7.97, 5.05, 7.8], [0.94, 2.58, 8.51], [7.14, 6.65, 0.6], [7.17, 3.76, 4.64], [1.33, 0.66, 10.38], [4.01, 10.1, 6.28], [5.71, 5.87, 9.27], [3.0, 7.22, 6.88], [5.82, 7.96, 7.3], [1.07, 0.29, 1.98], [5.04, 2.79, 2.9], [6.98, 9.37, 5.06], [10.51, 9.06, 7.82], [8.9, 10.43, 6.35], [3.22, 9.77, 2.99], [9.82, 7.24, 1.56], [4.11, 0.67, 1.08], [10.74, 0.59, 7.53], [0.16, 2.8, 5.99], [7.13, 2.63, 7.3], [1.22, 4.44, 10.36], [8.29, 0.81, 0.23], [5.97, 0.25, 2.79], [0.37, 5.44, 3.22], [7.54, 5.5, 2.86], [7.54, 2.37, 1.98], [4.38, 4.3, 0.27], [4.74, 1.91, 7.88], [3.93, 8.81, 9.21], [6.45, 0.16, 6.76], [3.25, 3.22, 6.09], [3.69, 6.91, 10.95], [7.71, 0.87, 4.61], [7.92, 3.22, 9.81], [10.46, 2.46, 0.07], [9.1, 8.26, 3.92], [1.97, 9.55, 7.56], [2.54, 5.53, 1.64], [9.64, 2.99, 7.95], [3.14, 2.46, 9.86], [10.94, 2.61, 3.24], [2.98, 1.33, 3.71], [3.83, 5.02, 4.42], [7.48, 6.6, 5.18], [5.08, 5.21, 6.66], [2.49, 7.39, 3.82], [2.07, 3.55, 3.61], [1.61, 7.5, 9.44]], "Si": [[2.48, 10.65, 6.47], [8.14, 3.49, 8.21], [7.54, 8.05, 4.33], [9.73, 10.5, 7.72], [9.75, 8.59, 2.46], [5.92, 1.7, 6.79], [2.91, 8.13, 10.27], [6.57, 6.55, 2.08], [10.93, 2.19, 7.43], [3.94, 5.74, 0.86], [7.5, 10.8, 5.64], [7.91, 5.18, 4.4]], "Ti": [[0.63, 5.88, 9.4], [4.11, 2.54, 0.24], [3.86, 3.11, 4.26], [1.06, 10.5, 0.37], [4.1, 0.17, 2.78], [1.41, 1.92, 2.7], [2.18, 5.59, 3.38], [8.93, 6.58, 0.17], [6.73, 2.22, 3.75], [4.17, 8.64, 7.43]]}}, "density": {"method": "The volume that VASP's r²SCAN+rVV10 gave after the learned potential's quench.", "known_error": "It was 4% from the measured density (root mean square) in 45 oxide glasses and dense films.", "g_per_cm3": 3.4}, "thermal_conductivity": {"method": "Calculated by the harmonic theory of Allen and Feldman, in r²SCAN+rVV10 without spin, by our plane-wave PAW DFT code. That relaxed the cell's atoms again at its volume, to 0.003 eV/Å, and found its force constants by perturbation theory, at 500 eV and Γ. They were interpolated to 4×4×4 wavevectors, with the long-ranged forces of the Born charges. A mode's diffusivity sums its couplings to the others by the heat flux, and we gave that sum's delta function a Gaussian's standard deviation of 1.3 meV, which is four spacings of the lower half of the modes. The modes have Bose–Einstein statistics, and the structure is frozen at every temperature. Anharmonicity, the long free paths of sound waves, any electrons' heat and a film's interfaces are left out.", "known_error": "It usually reads low, and it failed its check on films. For about 55 bulk oxide glasses at room temperature, it gave a median 0.8 of the measured value, and 0.65 to 1.1 for eight in ten. About a quarter of those were measured as diffusivities, which we multiplied by our own heat capacities. For 19 oxide and nitride films the median was 0.8 too, but that range was 0.5 to 1.6, and it predicted the changes between one laboratory's films no better than assuming none. In–Zn and In–Ga–Zn oxides read 0.45 to 0.75, and no oxide of Hf or Zr could be checked. Other temperatures are nearly unchecked, and the cold values can be much lower still, as Si₃N₄'s was at 100 K.", "cautions": ["Some of these results are doubtful; see the notes after them."], "at_300_k_w_per_m_k": 0.865, "along_x_y_and_z_at_300_k_w_per_m_k": [0.862, 0.944, 0.788], "by_temperature_w_per_m_k": {"100 K": 0.449, "150 K": 0.607, "200 K": 0.72, "250 K": 0.802, "300 K": 0.865, "400 K": 0.949, "500 K": 1.0, "600 K": 1.03}, "notes_on_the_results": {"cautions": ["In this cell, some interpolated modes away from Γ are imaginary, and are left out."]}}, "dielectric_response": {"method": "Perturbation theory in r²SCAN+rVV10 by our DFT code, on a shifted 2×2×2 mesh, with the ions' part from the harmonic modes at Γ. One soft mode can dominate that part in a cell.", "known_error": "These weren't themselves checked against measurements. In 356 oxide cells both constants were a median 2% above those of a method in VASP, whose static constant erred by about 25% against measured oxides. That one was 1.6 to 1.8 times too high for five of nine films with much La or Zr, and only 0.4 to 0.6 of the four highest measured constants, those of Nb₂O₅, SrTa₂O₆, LaLuO₃ and a bismuth borate.", "electronic_dielectric_constant": 3.66, "static_dielectric_constant": 12.5, "mean_born_charges_e": {"Nb": 5.74, "O": -2.17, "Si": 3.85, "Ti": 4.59}}, "run_times": ["r²SCAN+rVV10 relaxation, perturbation theory with a field and Allen–Feldman sums in our DFT code (101 atoms): 626 s on 16 vCPUs (AMD EPYC)."]}